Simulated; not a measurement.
{"formula": "KCaCuF6", "space_group": "Imma", "property": "Bader charges", "method": {"name": "r²SCAN, with Bader's analysis of the density", "program": "our DFT code", "known_error": "In our tests on over 100 crystals, our DFT code's and VASP's mean charges of an element differed by 0.01 e in the median, and by about 0.3 e at most, in perchlorates, where our DFT code's match a calculation with all the electrons."}, "notes": ["Sites are numbered by element in the order of the structure's list, and are given only where an element's atoms differ by 0.05 e or more.", "A Bader charge is not an oxidation state: in a salt it's usually smaller, and in an alloy it also counts how the atoms share the space.", "Our own script averages the atoms' charges, and gives any maximum of the density on a bond between two like atoms of a non-metal or metalloid to those atoms.", "The remaining notes are on the crystal's structure and ground state.", "r²SCAN can choose the wrong magnetic order, or give one to a crystal that really has none."], "caution": "The crystal's structure or ground state is in some doubt; see the notes after the results.", "structure": {"cell": {"a": 7.473, "b": 7.163, "c": 9.757}, "sites": [["K", "4e", 0, 0.25, 0.6542], ["Ca", "4c", 0.25, 0.25, 0.25], ["Cu", "4a", 0, 0, 0], ["F", "4e", 0, 0.25, 0.0625], ["F", "4e", 0, 0.25, 0.3692], ["F", "16j", 0.1764, 0.0338, 0.8666]], "relaxed_in": "r²SCAN", "starting_structure": "a calculated one from the Alexandria database"}, "values": {"mean_charges_e": {"K": 0.92, "Ca": 1.7, "Cu": 1.75, "F": -0.73}, "charges_of_unlike_sites_e": {"F1": -0.68, "F2": -0.84, "F3": -0.71}, "mean_basin_volumes_Å3": {"K": 20.7, "Ca": 11.7, "Cu": 6.9, "F": 15.0}}, "ground_state": {"method": "r²SCAN", "program": "our DFT code", "energy_above_hull_meV_per_atom": 26, "magnetic_order": "antiferromagnetic"}, "notes_on_the_results": {"notes": ["The remaining notes are on the crystal's structure and ground state.", "Without a U, the gap in r²SCAN of a compound with moments on an open d shell can be several times too narrow."]}, "run_times": {"this_property": ["Our DFT code, r²SCAN single point with Bader charges (18 atoms, 144 k-points, spin-polarised): 32 s on 16 vCPUs (Intel Xeon)."]}}